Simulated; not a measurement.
{"formula": "ZnSb2O6", "space_group": "P-31m", "property": "band gap under pressure", "method": {"name": "r²SCAN, from cells of slightly less and more volume with the shape and atoms relaxed, at 0 K", "program": "dft", "known_error": "In our tests of r²SCAN on nine mostly stiff crystals without moments, the gap's dE/d ln V was on average 1.0 eV from the measured one and its dE/dP 7 meV per GPa, though a soft crystal's error per GPa can be many times that."}, "notes": ["The slopes leave out spin–orbit coupling, which can change them.", "The remaining notes are on the crystal's structure and ground state.", "The gap of an oxide of Zn, Cd, In or tetravalent Sn in r²SCAN is often half the real one."], "caution": "The crystal's structure or ground state is in some doubt; see the notes after the results.", "values": {"gap_slope_with_pressure_meV_per_GPa": 36.8, "gap_slope_with_log_volume_eV": -4.9, "least_direct_gap_slope_with_log_volume_eV": -4.3, "hydrostatic_bulk_modulus_GPa": 133}, "structure": {"cell": {"a": 5.186, "c": 4.493}, "sites": [["Zn", "1a", 0, 0, 0], ["Sb", "2d", "1/3", "2/3", 0.5], ["O", "6k", 0.3514, 0, 0.2632]], "relaxed_in": "r²SCAN", "starting_structure": "a calculated one from the Open Quantum Materials Database"}, "ground_state": {"method": "r²SCAN", "program": "dft", "energy_above_hull_meV_per_atom": 79, "band_gap_eV": 2.3, "band_gap_with_spin_orbit_eV": 2.3, "magnetic_order": "none"}, "notes_on_the_results": {"notes": ["With 2% less and more volume (steps of 0.02 in ln V), and the shape and atoms relaxed, the pressure changes by +2.80 and −2.52 GPa, which is a bulk modulus of 133 GPa. Each 1% of volume changes a by 0.19% and c by 0.62%.", "The r²SCAN gap changes by +98 meV when squeezed and by −98 meV when stretched, so dE/d ln V is −4.90 eV and dE/dP is 36.8 meV per GPa.", "The least direct gap changes by +86 meV when squeezed and by −86 meV when stretched, so its dE/d ln V is −4.30 eV and its dE/dP is 32.3 meV per GPa.", "The remaining notes are on the crystal's structure and ground state.", "The crystal lies 79 meV per atom above another structure of this formula, a measured one (COD 9004697) in space group P4_2/mnm."]}, "run_times": {"this_property": ["r²SCAN relaxation in a fixed cell, 5 runs (9 atoms, 441 k-points): from 4 s (2 steps) to 8 s (1 step) on 16 vCPUs (Intel Xeon), summing to 33 s.", "r²SCAN single point with band energies, 3 runs (9 atoms, 96 k-points, bands at 50 k-points): 8 to 12 s each on 4 vCPUs (Intel Xeon), summing to 32 s.", "Together these used 11 vCPU-minutes."]}}